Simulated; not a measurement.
{"formula": "Mg14ZrZn", "space_group": "P-6m2", "property": "relaxed structure and formation energy", "method": {"name": "r²SCAN", "program": "dft", "known_error": "On alloys and other crystals with few anions or none in our tests, it missed measured formation enthalpies by 0.05 eV per atom and volumes by 1.5% on average. Its competing phases and elements may have used any of our builds. Put on one zero, their energies agreed within 0.13 meV per atom in nine of ten, but about one magnetic run in fifty ended in another state."}, "notes": ["A learned potential took the relaxation's first steps, and DFT finished it. No distortion of lower symmetry was looked for, except any that an order of spins or orbitals brings, so the crystal may be unstable against one.", "The hull is built from a list of measured and predicted phases of these elements, in the same method. Most of those were relaxed by a learned potential and then loosely by DFT, which in a few left the potential's cell as it was.", "In our tests the cohesive energies of 22 transition metals missed by 0.4 eV per atom on average, and a compound carries its elements' errors in proportion.", "The states at the Fermi level are averaged over about 0.1 eV.", "A label such as Mg1 counts that element's sites, in the structure's order.", "The formation energy is relative to hcp Mg, ω-Zr (lower in r²SCAN than its usual form) and hcp Zn.", "The relaxed crystal is itself among the listed phases, one from the Materials Project."], "structure": {"cell": {"a": 6.34, "c": 10.048}, "sites": [["Mg", "2g", 0, 0, 0.2412], ["Mg", "3j", 0.8281, 0.1719, 0], ["Mg", "3k", 0.8361, 0.1639, 0.5], ["Mg", "6n", 0.495, 0.505, 0.2555], ["Zr", "1c", "1/3", "2/3", 0], ["Zn", "1d", "1/3", "2/3", 0.5]], "relaxed_in": "r²SCAN", "before_relaxation": {"source": "a calculated one from the Alexandria database", "space_group": "P-6m2", "cell": {"a": 6.355, "c": 10.13}, "sites": [["Mg", "2g", 0, 0, 0.2403], ["Mg", "3j", 0.829, 0.171, 0], ["Mg", "3k", 0.8351, 0.1649, 0.5], ["Mg", "6n", 0.4949, 0.5051, 0.252], ["Zr", "1c", "1/3", "2/3", 0], ["Zn", "1d", "1/3", "2/3", 0.5]]}}, "values": {"formation_energy_eV_per_atom": 0.017, "energy_above_hull_meV_per_atom": 57, "cohesive_energy_eV_per_atom": 1.93, "band_gap_eV": 0.0, "states_at_fermi_level_per_eV_per_atom": 0.43, "unenhanced_sommerfeld_coefficient_mJ_per_K2_per_mol_of_atoms": 1.0, "density_g_per_cm3": 2.36, "volume_Å3_per_atom": 21.86, "magnetic_order": "none", "dimensions_of_bonding": 3, "is_polar": false, "nearest_neighbours_Å": {"Mg–Zn": 3.03, "Mg–Mg": 3.07, "Mg–Zr": 3.12}, "neighbours": {"Mg1": "12 Mg (3 at 3.07, 3 at 3.16 and 6 at 3.17 Å) [anticuboctahedron]", "Mg2": "10 Mg (4 at 3.07, 4 at 3.15 and 2 at 3.27 Å) and 2 Zr at 3.17 Å [anticuboctahedron]", "Mg3": "10 Mg at 3.09 to 3.22 Å and 2 Zn at 3.17 Å [anticuboctahedron]", "Mg4": "1 Zn at 3.03 Å, 10 Mg at 3.07 to 3.27 Å and 1 Zr at 3.12 Å [anticuboctahedron]", "Zr": "12 Mg (6 at 3.12 and 6 at 3.17 Å) [anticuboctahedron]", "Zn": "12 Mg (6 at 3.03 and 6 at 3.17 Å) [anticuboctahedron]"}, "lowest_mixture_of_other_formulas": [{"formula": "Mg", "share_of_atoms": 0.875}, {"formula": "ZrZn", "space_group": "Pm-3m", "share_of_atoms": 0.125, "formation_energy_eV_per_atom": -0.322, "structure_is_from": "the Materials Project"}], "energy_above_that_mixture_meV_per_atom": 57}, "notes_on_the_results": {"notes": ["Another structure of this formula, one from the Materials Project in space group Amm2, lies 6 meV per atom below the crystal. That structure has a formation energy of 0.011 eV per atom and 21.8 Å³ per atom, and is listed with 16 atoms in its primitive cell. On its own mesh of k-points, that structure's gap is zero in r²SCAN.", "No lower state came from starting with parallel or opposed spins. The first, coarse run had moments, which died in the relaxation."]}, "run_times": {"relaxation_and_ground_state": ["The learned potential PET-MAD, first guess at the structure, which DFT may not use (16 atoms): 10 s on 4 vCPUs (Intel Xeon).", "r²SCAN single point, 4 runs (16 atoms): from 14 s (144 k-points, light settings) to 37 s (144 k-points, spin-polarised, light settings) on 4 vCPUs (AMD EPYC), summing to 1.8 min.", "r²SCAN single point, 4 runs: from 16 s (16 atoms, 847 k-points) to 33 s (32 atoms, 72 k-points, spin-polarised, light settings) on 16 vCPUs (AMD EPYC), summing to 1.8 min.", "r²SCAN relaxation, 2 runs (16 atoms, 144 k-points, spin-polarised, 5 steps): 27 to 34 s each on 16 vCPUs (AMD EPYC).", "r²SCAN single point with band energies (16 atoms, 144 k-points, bands at 88 k-points): 16 s on 16 vCPUs (AMD EPYC).", "Together these used 56 vCPU-minutes."]}}